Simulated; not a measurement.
{"formula": "Sr3EuN2I2", "space_group": "P3m1", "property": "orbital make-up of the electronic states", "method": {"name": "r²SCAN+rVV10, with Löwdin's projections of the states", "program": "our DFT code", "known_error": "In our tests on 61 crystals, our DFT code and VASP agreed within 0.05 eV on a centre and 1 point on a share nine times in ten, but another choice of orbitals often changes a share by 10 to 60% of itself, and typically moves a centre by 0.1 eV, or by 0.3 for an early metal's d and 0.7 for a metal's p."}, "notes": ["Our DFT code projects the states on free atoms' orbitals, made orthogonal by Löwdin's method, and our own script averages over energy, so counts and shares are approximate.", "A shell's centre is the mean energy of the middle 80% of its filled states, over all its element's atoms, and its marks are the means around their 10% and 90% points. Its count includes its share of the bonds, so a formally empty shell has one too.", "What a shell has below the lowest energy that is counted, as in the 2s bands of N, O and F, is left out, so its count can be short.", "Energies are from the valence-band top, and states are counted down to −12 eV. A shell may have gaps between its marks, so its centre is a mean and needn't be a level. Weight in a distant band can pull a mark far out, and the centre too.", "The shares of the highest filled and the lowest empty state are means over any states that are degenerate with them. Those within 0.3 eV can differ, since a flatter band nearby can outweigh that state.", "The rest of the states lies in shells that aren't named, such as most elements' outer s, or in no orbital, as between the atoms. Most metals' empty p shells aren't projected on, so their neighbours' counts and shares take in part of that weight.", "The empty d shell of Sr is projected on for the shares, and not for the counts.", "The d shells of Sr and Eu are wide enough to take in part of the neighbours' states, so their weight in the filled states can be too high.", "These states are calculated without spin–orbit coupling, which would split Eu 4f and I 5p, and could mix or swap the make-up of the band edges.", "The remaining notes are on the crystal's structure and ground state.", "r²SCAN can make the volume of a compound of divalent Eu 5% too small.", "r²SCAN puts europium's filled 4f states too high, so the real gap may be much wider than r²SCAN's.", "The ground state's two gaps alone don't show whether spin–orbit coupling has inverted the bands.", "With spin–orbit coupling a gap in r²SCAN+rVV10 is usually too narrow, unless the bands are inverted, so it needn't be nearer the real one than the gap without.", "r²SCAN+rVV10 can choose the wrong magnetic order, or give one to a crystal that really has none."], "caution": "The crystal's structure or ground state is in some doubt; see the notes after the results.", "structure": {"cell": {"a": 3.959, "c": 15.343}, "sites": [["Sr", "1a", 0, 0, 0], ["Sr", "1a", 0, 0, 0.3322], ["Sr", "1b", "1/3", "2/3", 0.504], ["Eu", "1b", "1/3", "2/3", 0.8307], ["N", "1c", "2/3", "1/3", 0.4171], ["N", "1c", "2/3", "1/3", 0.9115], ["I", "1a", 0, 0, 0.6697], ["I", "1b", "1/3", "2/3", 0.1645]], "relaxed_in": "r²SCAN+rVV10", "starting_structure": "a calculated one from the Open Quantum Materials Database"}, "values": {"filled_shells": {"Eu 5d": {"electrons_per_atom": 1.2, "centre_eV": -2.97, "lower_mark_eV": -5.5, "upper_mark_eV": -1.1}, "Eu 4f": {"electrons_per_atom": 6.9, "centre_eV": -0.15, "lower_mark_eV": -0.2, "upper_mark_eV": 0.0}, "N 2p": {"electrons_per_atom": 4.6, "centre_eV": -2.2, "lower_mark_eV": -2.7, "upper_mark_eV": -1.8}, "I 5p": {"electrons_per_atom": 5.6, "centre_eV": -5.05, "lower_mark_eV": -6.1, "upper_mark_eV": -3.7}}, "shares_within_0.3_eV_of_the_valence_band_top_percent": {"Eu 4f": 96, "Eu 5d": 1, "Sr 4d": 1, "N 2p": 1, "the rest": 1}, "shares_within_0.3_eV_of_the_conduction_band_bottom_percent": {"Sr 4d": 43, "Eu 5d": 36, "Eu 4f": 14, "N 2p": 1, "I 5p": 1, "the rest": 4}, "shares_of_the_highest_filled_state_percent": {"Eu 4f": 95, "Sr 4d": 2, "N 2p": 1, "the rest": 1}, "shares_of_the_lowest_empty_state_percent": {"Sr 4d": 46, "Eu 5d": 31, "Eu 4f": 18, "N 2p": 1, "the rest": 4}, "other_spins_edge_below_the_valence_band_top_eV": 1.73, "other_spins_edge_above_the_conduction_band_bottom_eV": 0.32, "top_and_bottom_have_opposite_spins": false}, "ground_state": {"method": "r²SCAN+rVV10", "program": "our DFT code", "energy_above_hull_meV_per_atom": 12, "magnetic_order": "ferromagnetic", "kind_of_order_is_decided_in_this_method": false}, "notes_on_the_results": {"notes": ["The remaining notes are on the crystal's structure and ground state.", "The magnetic order is undecided, since the lowest states are too close to rank with confidence."]}, "run_times": {"this_property": ["Our DFT code, r²SCAN+rVV10 single point with density of states, 2 runs (8 atoms, 243 k-points, 1,024-point k-mesh for the density of states, spin-polarised): 57 to 72 s each on 16 vCPUs (Intel Xeon).", "Of these, the runs added for the analysis of the shells (methods run: r²SCAN+rVV10) used 15 vCPU-minutes.", "Of these, the runs added for the analysis of the band edges (methods run: r²SCAN+rVV10) used 19 vCPU-minutes.", "A calculation may also rest on runs that weren't added for it."]}}